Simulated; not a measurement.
{"series": "Permittivity and gap: anatase TiO₂ with 4 Ga for Ti and 4 M for Ti in 8 formula units, in the lowest arrangement found, stress-free", "what_changes": "M", "about": "These values are gathered from the members' own records, and the series may have further members that aren't given here. A pair of members is compared in the methods that have both. The methods disagree on it if two put it in opposite orders, each by more than any stated margin, and it's otherwise too close to tell if one is within that margin. Signs are counted likewise. A percentage is null where the mean size is within the margin. Agreement between methods doesn't show that they're right.", "quantities": [{"quantity": "1000 over the mean static permittivity", "methods_and_checks": ["DFT in VASP at 0 K, in small ordered cells, from structures that the learned potential PET-MAD proposed. Each functional has its own relaxations. A ferroelectric cell's permittivity is that of one frozen domain. So a dopant or strain that makes it more polar can lower it here, and yet raise it at room temperature, by bringing the Curie point nearer. No such permittivity has a check against measurements. Of the checks against measurements that bear on such cells, r²SCAN+rVV10 passed 1 and missed 3, as the members' records say. It missed the check of changes with doping and alloying. A doped cell is one arrangement in one shape of cell, either of which can decide the sign of a change."], "members": [{"member": "Sb", "note": "As the cell repeats, its added Ga and Sb atoms form an endless network of sites under 4 Å apart.", "r²SCAN+rVV10": 97.5, "PBEsol": 90.5, "LDA": 95.7}, {"member": "Ta", "note": "As the cell repeats, its added Ga and Ta atoms form an endless network of sites under 4 Å apart.", "r²SCAN+rVV10": 69.4, "PBEsol": 67.2, "LDA": 70.2}], "agreement": {"margin": 0.8, "all methods": {"on_each_member's_sign": {"agree": 2, "disagree": 0}, "on_each_pair's_order": {"agree": 1, "disagree": 0}}, "PBEsol against r²SCAN+rVV10": {"on_each_member's_sign": {"agree": 2, "disagree": 0}, "on_each_pair's_order": {"agree": 1, "disagree": 0}, "mean_difference": -4.6, "mean_absolute_difference_as_percent_of_the_mean_size": 5.5, "mean_absolute_difference_in_changes_between_members_as_percent_of_their_mean_size": 17.1}, "LDA against r²SCAN+rVV10": {"on_each_member's_sign": {"agree": 2, "disagree": 0}, "on_each_pair's_order": {"agree": 1, "disagree": 0}, "mean_difference": -0.5, "mean_absolute_difference_as_percent_of_the_mean_size": 1.6, "mean_absolute_difference_in_changes_between_members_as_percent_of_their_mean_size": 9.3}}}, {"quantity": "the permittivity between fields of ±1 MV/cm along the most polarisable axis", "methods_and_checks": ["DFT in VASP at 0 K, in small ordered cells, from structures that the learned potential PET-MAD proposed. Each functional has its own relaxations. Of the checks against measurements that bear on such cells, r²SCAN+rVV10 passed none and missed 1, as the members' records say. A doped cell is one arrangement in one shape of cell, either of which can decide the sign of a change."], "members": [{"member": "Sb", "note": "As the cell repeats, its added Ga and Sb atoms form an endless network of sites under 4 Å apart.", "r²SCAN+rVV10": 11.2, "PBEsol": 12.2, "LDA": 11.3}, {"member": "Ta", "note": "As the cell repeats, its added Ga and Ta atoms form an endless network of sites under 4 Å apart.", "r²SCAN+rVV10": 14.4, "PBEsol": 15.5, "LDA": 14.5}], "agreement": {"margin": 0.4, "all methods": {"on_each_member's_sign": {"agree": 2, "disagree": 0}, "on_each_pair's_order": {"agree": 1, "disagree": 0}}, "PBEsol against r²SCAN+rVV10": {"on_each_member's_sign": {"agree": 2, "disagree": 0}, "on_each_pair's_order": {"agree": 1, "disagree": 0}, "mean_difference": 1.05, "mean_absolute_difference_as_percent_of_the_mean_size": 8.2, "mean_absolute_difference_in_changes_between_members_as_percent_of_their_mean_size": 3.1}, "LDA against r²SCAN+rVV10": {"on_each_member's_sign": {"agree": 2, "disagree": 0}, "on_each_pair's_order": {"agree": 1, "disagree": 0}, "mean_difference": 0.1, "mean_absolute_difference_as_percent_of_the_mean_size": 0.8, "mean_absolute_difference_in_changes_between_members_as_percent_of_their_mean_size": 0.0}}}, {"quantity": "the gap, in eV", "methods_and_checks": ["DFT in VASP at 0 K, in small ordered cells, from structures that the learned potential PET-MAD proposed. Each functional has its own relaxations, but for the hybrids and any G₀W₀, which are on the r²SCAN+rVV10 structures. Of the checks against measurements that bear on such cells, HSE06 passed 1 and missed none, as the members' records say. A doped cell is one arrangement in one shape of cell, either of which can decide the sign of a change."], "members": [{"member": "Sb", "note": "As the cell repeats, its added Ga and Sb atoms form an endless network of sites under 4 Å apart.", "r²SCAN+rVV10": 2.54, "PBEsol": 1.72, "LDA": 1.95, "HSE06": 3.73, "dielectric-dependent hybrid": 4.39}, {"member": "Ta", "note": "As the cell repeats, its added Ga and Ta atoms form an endless network of sites under 4 Å apart.", "r²SCAN+rVV10": 4.04, "PBEsol": 3.47, "LDA": 3.47, "HSE06": 5.16, "dielectric-dependent hybrid": 5.66}], "agreement": {"margin": 0.02, "all methods": {"on_each_member's_sign": {"agree": 2, "disagree": 0}, "on_each_pair's_order": {"agree": 1, "disagree": 0}}, "PBEsol against r²SCAN+rVV10": {"on_each_member's_sign": {"agree": 2, "disagree": 0}, "on_each_pair's_order": {"agree": 1, "disagree": 0}, "mean_difference": -0.695, "mean_absolute_difference_as_percent_of_the_mean_size": 21.1, "mean_absolute_difference_in_changes_between_members_as_percent_of_their_mean_size": 16.7}, "LDA against r²SCAN+rVV10": {"on_each_member's_sign": {"agree": 2, "disagree": 0}, "on_each_pair's_order": {"agree": 1, "disagree": 0}, "mean_difference": -0.58, "mean_absolute_difference_as_percent_of_the_mean_size": 17.6, "mean_absolute_difference_in_changes_between_members_as_percent_of_their_mean_size": 1.3}, "HSE06 against r²SCAN+rVV10": {"on_each_member's_sign": {"agree": 2, "disagree": 0}, "on_each_pair's_order": {"agree": 1, "disagree": 0}, "mean_difference": 1.16, "mean_absolute_difference_as_percent_of_the_mean_size": 35.1, "mean_absolute_difference_in_changes_between_members_as_percent_of_their_mean_size": 4.7}, "dielectric-dependent hybrid against r²SCAN+rVV10": {"on_each_member's_sign": {"agree": 2, "disagree": 0}, "on_each_pair's_order": {"agree": 1, "disagree": 0}, "mean_difference": 1.73, "mean_absolute_difference_as_percent_of_the_mean_size": 52.7, "mean_absolute_difference_in_changes_between_members_as_percent_of_their_mean_size": 15.3}}}]}